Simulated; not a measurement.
{"formula": "Cs4CuSb2Cl12", "space_group": "C2/m", "property": "refractive index and optical absorption", "method": {"name": "r²SCAN+rVV10 by independent particles, moved to HSE06's gap, without excitons, local fields, phonons or spin–orbit coupling", "program": "dft", "known_error": "We have no test on magnets, and in our tests on 54 other crystals with direct gaps over 1.2 eV, it missed the refractive index measured below the gap by 3% on average."}, "notes": ["The onsets share the error of HSE06's gap. In our tests on 44 magnetic insulators of 3d metals, HSE06 missed the measured gap, mostly an edge of absorption, by 0.7 eV on average, and was usually too wide.", "The remaining notes are on the crystal's structure and ground state.", "Without a U, the gap in r²SCAN+rVV10 of a compound with moments on an open d shell can be several times too narrow.", "r²SCAN+rVV10 can choose the wrong magnetic order, or give one to a crystal that really has none."], "caution": "Some of these results are doubtful; see the notes after them.", "values": {"refractive_index_at_long_wavelengths": 2.2, "electronic_permittivity": 4.82, "refractive_index_at_589_nm": 1.78, "refractive_index_at_589_nm_by_polarisation": {"along b": 0.7, "along a": 1.89, "perpendicular to the ab plane": 2.44}, "birefringence_at_long_wavelengths": 0.504, "birefringence_at_589_nm": 1.742, "abbe_number": null, "onset_of_direct_absorption_at_1_per_μm_eV": 1.51, "onset_above_band_gap_eV": 0.06, "onset_of_direct_absorption_at_10_per_μm_eV": 1.53, "direct_absorption_at_589_nm_per_μm": 16, "efficiency_of_an_ideal_solar_cell_0.5_μm_thick_by_direct_absorption_percent": 29.9}, "structure": {"cell": {"a": 12.934, "b": 7.278, "c": 12.915, "beta": 111.75}, "sites": [["Cs", "4i", 0.1232, 0, 0.3727], ["Cs", "4i", 0.3744, 0, 0.1229], ["Cu", "2a", 0, 0, 0], ["Sb", "4i", 0.2507, 0, 0.7448], ["Cl", "4i", 0.1267, 0, 0.8695], ["Cl", "4i", 0.3701, 0, 0.6241], ["Cl", "8j", 0.1128, 0.2255, 0.113], ["Cl", "8j", 0.1302, 0.2422, 0.6274]], "relaxed_in": "r²SCAN+rVV10", "starting_structure": "a calculated one from the Materials Project"}, "ground_state": {"method": "r²SCAN+rVV10", "program": "dft", "energy_above_hull_meV_per_atom": 0, "magnetic_order": "antiferromagnetic"}, "notes_on_the_results": {"notes": ["Every transition is moved up by 0.97 eV, which makes the least direct gap 1.51 eV, as in HSE06. The band gap in HSE06 is 1.45 eV, and without phonons nothing is absorbed between the two. The calculated cell, of 38 atoms, is nearly 4 copies of a smaller one, whose bands it folds together, so the least direct gap here may be an indirect gap of that smaller cell.", "The transition across r²SCAN+rVV10's least direct gap is weak: its Kane energy 2|p|²/m is 0.37 eV, as a mean over polarisations. No transition at that point up to 3.0 eV higher has a mean Kane energy of 1 eV. But absorption is strong just above that gap, so the transition across the least direct gap doesn't describe the edge.", "The polarisations' onsets lie close together: their spread, from where one reaches 1 per μm to where all do, is 0.02 eV.", "Up to 9 eV, the mean ε₂, smoothed by 0.1 eV, has peaks of 6.4 at 1.6 eV, 3.7 at 5.2 eV and 2.6 at 7.5 eV.", "Light of 589 nm lies above the direct gap, so the index there is the real part of a complex one, which we haven't tested and which can change fast with the wavelength. The mean index doesn't rise from 656 nm to 486, where it is 1.76 and 1.58, so it has no Abbe number.", "Sunlight (AM1.5G) offers 30.8 mA/cm² above the band gap of 1.45 eV, of which a film 500 nm thick on a mirror, with no reflection at its front, absorbs 28.2 by direct transitions. With only the radiative loss of a perfect absorber with that gap, a film's efficiency would be 29.9%. That is as uncertain as the absorption near the edge.", "The shift exceeds the gap that it corrects, so the strength of the absorption near the edge is uncertain. Where that absorption is strong, the index is uncertain too, even at long wavelengths. In a magnet one shift for all transitions is crude, and those within an ion's own shell, which colour many such crystals, are missing. Local fields, which are strong in a molecule or a molecular ion, would lower the index most along its bonds, and can halve the birefringence. If p, d or f levels of Sb form a band edge, spin–orbit coupling mixes them, which can brighten a weak or forbidden transition, though not one that parity forbids."]}, "run_times": {"this_property": ["HSE06 single point with band energies (38 atoms, 6 k-points, bands at 9 k-points, spin-polarised): 1.7 min on 32 vCPUs (AMD EPYC).", "r²SCAN+rVV10 single point with independent-particle optics (38 atoms, 36 k-points, 18-point k-mesh for the optics, 366 bands, k·p interpolation between the k-points, spin-polarised): 2.9 min on 16 vCPUs (AMD EPYC).", "r²SCAN+rVV10 single point with independent-particle optics (38 atoms, 36 k-points, 1 k-point for the optics, 59 empty bands, spin-polarised): 2.3 min on 16 vCPUs (AMD EPYC).", "Together these used 2.3 vCPU-hours."]}}